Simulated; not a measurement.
{"formula": "Rb3PuV2O8", "space_group": "P-3m1", "property": "relaxed structure and formation energy", "method": {"name": "r²SCAN", "program": "dft", "known_error": "On compounds of Pa to Cm in our tests, with or without rVV10, it missed over 50 measured formation enthalpies by 0.07 to 0.08 eV per atom and 147 volumes by 2.2% on average."}, "notes": ["A learned potential took the relaxation's first steps, and DFT finished it. No distortion of lower symmetry was looked for, except any that an order of spins or orbitals brings, so the crystal may be unstable against one.", "The values with spin–orbit coupling rest on a further run, with no atom moved and the spins started along c. All the others leave it out. With Pa to Cm we haven't tested the coupling's effect on the formation energy against measurement, and it can differ much between functionals and between programs.", "The hull is built from a list of measured and predicted phases of these elements, in the same method. Most of those were relaxed by a learned potential and then loosely by DFT, which in a few left the potential's cell as it was.", "In our tests the cohesive energies of 22 transition metals missed by 0.4 eV per atom on average, and a compound carries its elements' errors in proportion.", "In our tests the cohesive energies of Th to Cm missed by up to 1 eV per atom.", "The density takes Pu's mass number as 244.", "A label such as Rb1 counts that element's sites, in the structure's order.", "The formation energy is relative to bcc Rb, distorted δ-Pu (not its usual form, antiferromagnetic in r²SCAN, unlike the real metal), bcc V and O₂ molecules.", "Our list of phases has no other structure of this formula, so none was compared.", "A partly filled 5f shell has several states in r²SCAN, and a calculation can end in one that is up to 0.1 eV per atom above the lowest, with another gap and another ranking of the magnetic orders.", "The moments on plutonium are the spins alone, without the orbital moment, which opposes the spin and is usually as large or larger. The real moments on plutonium, and their order, may be quite different, or they may vanish. With five 5f electrons plutonium's real moment is about 1 μB at most, and with six it is zero, so a larger spin here doesn't mean a larger real moment.", "Plutonium has no stable isotope, so this crystal is radioactive.", "Its two gaps alone don't show whether spin–orbit coupling has inverted the bands.", "With spin–orbit coupling a gap in r²SCAN is usually too narrow, unless the bands are inverted, so it needn't be nearer the real one than the gap without.", "r²SCAN can choose the wrong magnetic order, or give one to a crystal that really has none."], "caution": "Some of these results are doubtful; see the notes after them.", "values": {"formation_energy_eV_per_atom": -2.71, "energy_above_hull_meV_per_atom": 7, "cohesive_energy_eV_per_atom": 5.39, "band_gap_eV": 0.84, "gap_is_direct": false, "least_direct_gap_eV": 0.87, "density_g_per_cm3": 4.82, "volume_Å3_per_atom": 17.96, "magnetic_order": "ferromagnetic", "kind_of_order_is_decided_in_this_method": false, "net_moment_μB_per_formula_unit": 5.0, "formation_energy_with_spin_orbit_eV_per_atom": -2.703, "band_gap_with_spin_orbit_eV": 0.51, "dimensions_of_bonding": 3, "is_polar": false, "nearest_neighbours_Å": {"V–O": 1.65, "Pu–O": 2.33, "Rb–O": 2.72}, "neighbours": {"Rb1": "12 O (6 at 3.16 and 6 at 3.51 Å)", "Rb2": "10 O (1 at 2.72, 6 at 3.03 and 3 at 3.38 Å)", "Pu": "6 O at 2.33 Å [PuO₆ octahedron]", "V": "4 O (1 at 1.65 and 3 at 1.74 Å) [VO₄ tetrahedron]", "O1": "1 V at 1.65 Å and 4 Rb (1 at 2.72 and 3 at 3.51 Å)", "O2": "1 V at 1.74 Å, 1 Pu at 2.33 Å and 4 Rb (2 at 3.03, 1 at 3.16 and 1 at 3.38 Å)"}, "shortest_distances_of_other_pairs_Å": {"Rb–V": 3.52, "Rb–Pu": 3.83}, "lowest_mixture_of_other_formulas": [{"formula": "Rb4V2O7", "space_group": "C2/m", "share_of_atoms": 0.696, "formation_energy_eV_per_atom": -2.46, "structure_is_by_analogy": true}, {"formula": "PuO2", "space_group": "Fm-3m", "share_of_atoms": 0.214, "formation_energy_eV_per_atom": -3.581, "structure_is_from": "the Materials Project"}, {"formula": "V2O3", "space_group": "C2/c", "share_of_atoms": 0.089, "formation_energy_eV_per_atom": -2.653, "structure_is_from": "the Materials Project"}], "energy_above_that_mixture_meV_per_atom": 7}, "structure": {"cell": {"a": 6.054, "c": 7.922}, "sites": [["Rb", "1a", 0, 0, 0], ["Rb", "2d", "1/3", "2/3", 0.3033], ["Pu", "1b", 0, 0, 0.5], ["V", "2d", "1/3", "2/3", 0.7524], ["O", "2d", "1/3", "2/3", 0.9604], ["O", "6i", 0.1772, 0.8228, 0.6768]], "relaxed_in": "r²SCAN", "before_relaxation": {"source": "a calculated one from the Alexandria database", "space_group": "P-3m1", "cell": {"a": 6.128, "c": 8.047}, "sites": [["Rb", "1a", 0, 0, 0], ["Rb", "2d", "1/3", "2/3", 0.2933], ["Pu", "1b", 0, 0, 0.5], ["V", "2d", "1/3", "2/3", 0.7425], ["O", "2d", "1/3", "2/3", 0.952], ["O", "6i", 0.1751, 0.8249, 0.6678]]}}, "notes_on_the_results": {"notes": ["Through its 6 O, Pu shares corners with 6 V. Through its 4 O, V shares corners with 3 Pu. That count leaves out Rb.", "The magnetic order is undecided, since an order that lay near or below parallel spins in rougher runs has no final run on this structure.", "A distortion to a lower symmetry strains the crystal by up to 0.3% and shifts atoms by up to 0.01 Å, which is averaged out in the structure that is given.", "The band gap is indirect, from L to Γ. Both edges of the gap belong to the majority spin. The least direct gap within one spin lies at Γ. r²SCAN puts the filled 5f levels of plutonium too high and the empty ones too low, so the real gap may be much wider than r²SCAN's, as it was by 1.5 to 2 eV in our tests of three dioxides."]}, "run_times": {"relaxation_and_ground_state": ["The learned potential PET-OMat, first guess at the structure, which DFT may not use (14 atoms): 12 s on 4 vCPUs (Intel Xeon).", "r²SCAN single point, 3 runs (14 atoms, spin-polarised): from 41 s (36 k-points) to 57 s (144 k-points, light settings) on 4 vCPUs (Intel Xeon), summing to 2.4 min.", "r²SCAN single point, 11 runs (spin-polarised): from 9 s (14 atoms, 100 k-points, light settings) to 2.2 min (28 atoms, 72 k-points) on 16 vCPUs, summing to 11 min.", "r²SCAN relaxation, 3 runs (spin-polarised): from 31 s (14 atoms, 144 k-points, 5 steps) to 3.3 min (14 atoms, 75 k-points, 15 steps) on 16 vCPUs, summing to 5.8 min.", "r²SCAN single point with band energies, 3 runs (14 atoms, spin-polarised): from 26 s (48 k-points, bands at 17 k-points) to 58 s (144 k-points, bands at 155 k-points) on 16 vCPUs, summing to 2.0 min.", "r²SCAN+SOC single point with band energies, 2 runs (14 atoms, 48 k-points): 2.4 min (bands at 17 k-points) and 5.2 min (with a search for the band edges over many further k-points) on 16 vCPUs (Intel Xeon).", "Together these used 7.1 vCPU-hours."]}}